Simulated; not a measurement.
{"material": "amorphous SiO₂/largely crystalline HfO₂ with an oxide layer of 50% Be and 50% Ra", "family": "dipole layers between amorphous silica and largely crystalline hafnia", "design": {"dopant": "Ra", "codopant": "Be", "share": 50}, "added_cations_1e14_per_cm2": {"Be": 3.63, "Ra": 3.63}, "method": "Learned potentials made this structure. NEP89 quenched the two films, and PET-MAD relaxed them, and then, with every mass set to 25 u, melted the middle of the stack at 5000 K, held it at 3200 K for 4.5 ps, cooled it to 1400 K in 9 ps and then to 100 K, and relaxed it. r²SCAN at 500 eV (PAW, Γ point, dipole correction) then relaxed it for up to 12 steps, towards 0.12 eV/Å. Atoms tagged 0 stayed where the potentials put them, and those tagged 2 moved as one body. The undoped stacks' and crystalline oxides' values were calculated beforehand in the DFT code, with the same PAW files. A threshold shift is the vacuum step of a blank, which is the same stack with a layer of HfO₂, less this stack's.", "check_against_measurements": "This method missed its check: for six elements, differences between mean shifts were 0.32 V off, where 0.25 was allowed and predicting no change gives 0.44. That supports a large change's direction, and not its size. The other quantities are unchecked. No measured shift was compared for Be. No measured shift was compared for Ra.", "limits": "There is no silicon channel, gate metal or fixed charge, and the layer was put at the interface by hand. The potentials have no explicit long-range electrostatics. PET-MAD's energies favour large dipoles more than r²SCAN's do, so it probably exaggerates differences between layers. The slab's free faces can set its gap. The melt's height is fixed by an assumed volume for each oxide, which the added thickness mostly repeats.", "note": "This is one small glass. Its step scatters from glass to glass by 0.6 to 1.2 V, depending on the layer, so only the mean of many is a prediction. A state's shares are as the DFT code divides it among the atoms, and another division would give other shares.", "zero_of_the_shifts": "The blank only adds HfO₂ to HfO₂, which should shift nothing, yet its vacuum step lies 0.26 ± 0.05 V from that of the stack with no layer, for an unknown cause. So the zero of these shifts is unsure by about that much, and those from the blank were mostly more negative than the measured ones.", "threshold_shift_of_all_cells_V": {"mean": -0.628, "standard_error": 0.077, "cells": 128, "mean_from_the_stack_with_no_layer": -0.363}, "r2SCAN": {"vacuum_step_hafnia_less_silica_eV": -2.009, "slab_gap_eV": 4.155, "highest_filled_state_shares": {"O": 0.95, "Si": 0.0, "Hf": 0.04, "Be": 0.0, "Ra": 0.0}, "lowest_empty_state_shares": {"O": 0.45, "Si": 0.0, "Hf": 0.54, "Be": 0.0, "Ra": 0.0}, "threshold_shift_V": 0.151, "largest_force_left_eV_per_angstrom": 0.057, "dopants": {"Be": {"effective_coordination_number": 2.78, "oxygen_bond_angstrom": 1.524, "share_of_its_oxygens_on_Si": 0.91, "share_of_its_oxygens_on_Hf": 0.09}, "Ra": {"effective_coordination_number": 6.34, "oxygen_bond_angstrom": 2.9, "share_of_its_oxygens_on_Si": 0.36, "share_of_its_oxygens_on_Hf": 0.75}}, "Si_O_Si_bridges": 41, "oxygens_on_one_Si": 14, "O_O_bonds": 0}, "structure_from_the_learned_potentials": {"cell_angstrom": [10.5, 10.5, 29.0], "elements": "O O Si O Si O O O O O Si Si O O O O O O O Si O O Si O O O O O Si O O O O Si O Si O Si O O Si O O O Si O O O Si O Si Si Si Si Si O O O O O O O O O Si Si Si Si O Si O Si Hf O O O Hf Hf O O O O O O Hf Hf O O O O O O O O O O O O O O O Hf Hf O O Hf Hf O O Hf Hf O O O Hf O O Hf Hf Hf O Hf O O O O O Hf O O Hf Hf O Hf O O O O Hf Hf O O Hf Hf Be O Be O Ra Be O Ra Be Ra O O O O O Ra", "tags": "0001001101111000001110110011010100000101011001001011111111001111100000001122122121212221211112212222221121111222212211221121211222112111121211121111111111111111", "positions_angstrom": [[3.497, 2.172, 6.35], [4.709, 10.22, 8.677], [0.591, 2.062, 8.712], [7.511, 2.607, 9.334], [2.102, 1.363, 6.36], [1.678, 7.81, 5.253], [0.644, 2.059, 10.329], [3.541, 3.62, 12.095], [9.574, 1.588, 8.369], [8.339, 0.544, 10.73], [6.959, 4.022, 9.79], [8.8, 4.624, 12.219], [5.664, 3.869, 10.731], [1.025, 2.388, 5.695], [9.637, 4.157, 6.443], [4.038, 8.484, 5.905], [7.383, 0.137, 8.32], [5.687, 0.768, 6.51], [4.832, 7.808, 10.97], [4.469, 4.716, 11.362], [0.091, 6.117, 10.294], [10.448, 8.305, 8.986], [4.661, 1.026, 9.682], [8.073, 4.685, 10.77], [1.365, 6.654, 7.633], [8.922, 6.267, 8.064], [8.335, 7.513, 10.296], [2.373, 7.872, 9.901], [2.509, 8.99, 6.011], [6.846, 0.666, 13.148], [2.26, 10.498, 5.485], [3.325, 1.343, 10.592], [4.19, 7.248, 8.281], [8.236, 1.189, 9.188], [9.948, 6.637, 5.718], [6.011, 10.142, 7.652], [7.526, 5.428, 6.024], [3.821, 7.16, 9.853], [5.747, 3.474, 6.425], [4.859, 8.066, 13.736], [4.978, 2.168, 6.965], [9.295, 6.242, 12.466], [10.139, 3.688, 12.137], [4.911, 2.234, 8.608], [9.001, 5.64, 6.572], [6.98, 7.408, 12.565], [5.216, 6.1, 6.385], [1.629, 1.094, 7.909], [0.309, 2.219, 11.906], [0.963, 3.523, 8.072], [5.357, 7.307, 12.441], [9.577, 6.967, 9.375], [5.576, 1.077, 14.058], [3.262, 2.01, 12.067], [1.55, 6.746, 14.36], [3.699, 5.582, 10.246], [4.988, 5.709, 12.537], [1.749, 2.032, 12.681], [6.573, 4.87, 8.478], [2.074, 9.091, 7.563], [4.174, 1.32, 13.204], [5.794, 0.9, 10.757], [10.003, 0.997, 12.585], [5.899, 2.508, 14.786], [8.427, 7.61, 11.9], [6.244, 4.941, 6.871], [4.938, 7.596, 6.913], [1.471, 7.997, 8.558], [6.199, 8.6, 7.185], [1.042, 6.544, 6.034], [1.518, 5.007, 5.75], [0.704, 3.779, 6.47], [9.921, 9.748, 19.415], [4.86, 7.776, 16.431], [6.323, 6.532, 21.932], [9.823, 4.009, 21.742], [6.356, 4.747, 19.31], [8.073, 5.416, 22.224], [8.069, 9.295, 23.678], [7.288, 2.872, 19.196], [6.323, 4.007, 21.74], [8.275, 5.184, 20.102], [2.823, 6.531, 21.934], [1.195, 0.11, 20.081], [4.572, 5.417, 22.224], [1.071, 0.169, 22.21], [8.076, 6.856, 23.744], [8.234, 4.66, 16.359], [9.822, 1.288, 21.924], [4.256, 0.199, 20.083], [7.872, 10.339, 19.977], [1.043, 5.382, 20.199], [4.611, 5.322, 20.036], [4.57, 9.296, 23.682], [4.573, 6.856, 23.747], [1.59, 3.264, 16.779], [6.32, 9.26, 21.729], [4.571, 4.043, 23.693], [9.823, 6.534, 21.922], [4.57, 1.601, 23.739], [9.823, 9.262, 21.727], [6.323, 8.006, 23.315], [4.407, 6.567, 18.089], [8.698, 7.958, 19.566], [2.823, 9.257, 21.728], [6.736, 8.516, 19.674], [9.198, 3.102, 19.846], [10.185, 9.456, 17.443], [7.881, 4.184, 13.438], [1.071, 5.417, 22.223], [9.823, 8.004, 23.309], [1.073, 4.043, 23.695], [1.072, 1.6, 23.741], [6.578, 6.689, 18.644], [2.823, 8.006, 23.315], [2.822, 1.283, 21.923], [1.049, 8.095, 15.195], [7.842, 3.147, 15.199], [9.822, 2.75, 23.322], [6.322, 2.749, 23.321], [5.336, 1.203, 17.719], [2.887, 9.41, 19.683], [8.071, 4.042, 23.697], [10.068, 4.162, 18.518], [2.821, 4.007, 21.739], [0.728, 5.493, 15.007], [5.137, 10.486, 15.202], [4.571, 0.167, 22.208], [1.068, 6.855, 23.744], [6.322, 1.284, 21.926], [4.804, 9.92, 17.026], [10.47, 4.368, 16.444], [8.072, 1.6, 23.743], [1.181, 7.968, 17.236], [9.54, 1.372, 18.959], [0.879, 8.102, 19.342], [10.21, 6.511, 17.39], [1.071, 9.295, 23.681], [10.03, 6.29, 19.404], [8.072, 0.17, 22.209], [4.579, 8.192, 19.33], [2.805, 9.538, 17.576], [7.273, 1.05, 18.194], [2.822, 2.749, 23.318], [0.392, 6.358, 11.753], [7.992, 1.475, 16.45], [6.95, 0.72, 11.621], [3.093, 6.506, 14.834], [2.593, 3.062, 19.26], [9.222, 10.385, 11.881], [9.838, 2.959, 15.14], [7.819, 7.237, 15.966], [4.244, 7.496, 14.982], [3.597, 3.919, 15.242], [5.194, 4.732, 17.599], [6.671, 9.46, 17.853], [9.132, 8.949, 12.412], [1.406, 6.758, 12.771], [2.51, 6.504, 17.689], [0.195, 0.589, 15.302]]}, "structure_after_r2SCAN": {"cell_angstrom": [10.5, 10.5, 29.0], "elements": "O O Si O Si O O O O O Si Si O O O O O O O Si O O Si O O O O O Si O O O O Si O Si O Si O O Si O O O Si O O O Si O Si Si Si Si Si O O O O O O O O O Si Si Si Si O Si O Si Hf O O O Hf Hf O O O O O O Hf Hf O O O O O O O O O O O O O O O Hf Hf O O Hf Hf O O Hf Hf O O O Hf O O Hf Hf Hf O Hf O O O O O Hf O O Hf Hf O Hf O O O O Hf Hf O O Hf Hf Be O Be O Ra Be O Ra Be Ra O O O O O Ra", "tags": "0001001101111000001110110011010100000101011001001011111111001111100000001122122121212221211112212222221121111222212211221121211222112111121211121111111111111111", "positions_angstrom": [[3.497, 2.172, 6.35], [4.709, 10.22, 8.677], [0.591, 2.062, 8.712], [7.505, 2.599, 9.333], [2.102, 1.363, 6.36], [1.678, 7.81, 5.253], [0.656, 2.053, 10.321], [3.554, 3.64, 12.039], [9.574, 1.588, 8.369], [8.339, 0.536, 10.718], [6.984, 4.026, 9.776], [8.824, 4.645, 12.131], [5.714, 3.903, 10.748], [1.025, 2.388, 5.695], [9.637, 4.157, 6.443], [4.038, 8.484, 5.905], [7.383, 0.137, 8.32], [5.687, 0.768, 6.51], [4.899, 7.81, 10.885], [4.499, 4.745, 11.346], [0.104, 6.09, 10.224], [10.448, 8.305, 8.986], [4.656, 1.026, 9.672], [8.144, 4.716, 10.665], [1.365, 6.654, 7.633], [8.922, 6.267, 8.064], [8.339, 7.513, 10.27], [2.38, 7.882, 9.896], [2.509, 8.99, 6.011], [6.836, 0.638, 13.102], [2.26, 10.498, 5.485], [3.301, 1.355, 10.544], [4.19, 7.248, 8.281], [8.236, 1.189, 9.188], [9.948, 6.637, 5.718], [6.011, 10.142, 7.652], [7.526, 5.428, 6.024], [3.824, 7.165, 9.839], [5.747, 3.474, 6.425], [4.866, 8.199, 13.584], [4.978, 2.168, 6.965], [9.333, 6.25, 12.41], [10.171, 3.723, 12.086], [4.911, 2.234, 8.608], [9.001, 5.64, 6.572], [7.016, 7.394, 12.541], [5.216, 6.1, 6.385], [1.629, 1.094, 7.909], [0.315, 2.239, 11.893], [0.963, 3.523, 8.072], [5.394, 7.346, 12.371], [9.58, 6.966, 9.356], [5.554, 1.095, 13.967], [3.248, 2.034, 12.009], [1.59, 6.795, 14.184], [3.71, 5.589, 10.229], [4.989, 5.754, 12.522], [1.755, 2.081, 12.668], [6.573, 4.87, 8.478], [2.074, 9.091, 7.563], [4.154, 1.321, 13.121], [5.784, 0.907, 10.745], [10.006, 1.025, 12.565], [5.852, 2.541, 14.652], [8.457, 7.621, 11.869], [6.244, 4.941, 6.871], [4.938, 7.596, 6.913], [1.471, 7.997, 8.558], [6.199, 8.6, 7.185], [1.042, 6.544, 6.034], [1.518, 5.007, 5.75], [0.704, 3.779, 6.47], [9.83, 9.754, 19.17], [4.857, 7.842, 16.254], [6.237, 6.532, 21.67], [9.737, 4.009, 21.481], [6.3, 4.765, 19.008], [7.987, 5.416, 21.963], [7.983, 9.296, 23.416], [7.244, 2.904, 18.929], [6.237, 4.007, 21.479], [8.207, 5.193, 19.843], [2.737, 6.531, 21.672], [1.106, 0.12, 19.83], [4.486, 5.417, 21.962], [0.985, 0.169, 21.948], [7.99, 6.857, 23.483], [8.15, 4.714, 16.198], [9.736, 1.288, 21.662], [4.125, 0.207, 19.82], [7.794, 10.344, 19.765], [0.969, 5.403, 19.953], [4.566, 5.331, 19.792], [4.484, 9.297, 23.42], [4.487, 6.856, 23.486], [1.532, 3.221, 16.55], [6.234, 9.26, 21.467], [4.485, 4.043, 23.432], [9.737, 6.534, 21.661], [4.484, 1.601, 23.477], [9.737, 9.263, 21.465], [6.237, 8.006, 23.053], [4.345, 6.59, 17.835], [8.615, 7.961, 19.318], [2.737, 9.257, 21.466], [6.662, 8.52, 19.432], [9.154, 3.115, 19.573], [10.067, 9.44, 17.209], [7.821, 4.18, 13.264], [0.985, 5.417, 21.961], [9.737, 8.004, 23.048], [0.987, 4.043, 23.433], [0.986, 1.6, 23.479], [6.504, 6.707, 18.398], [2.737, 8.006, 23.053], [2.736, 1.284, 21.661], [1.012, 8.133, 14.97], [7.795, 3.196, 15.05], [9.736, 2.75, 23.06], [6.236, 2.75, 23.059], [5.274, 1.241, 17.572], [2.768, 9.39, 19.431], [7.985, 4.043, 23.435], [10.027, 4.17, 18.271], [2.735, 4.007, 21.477], [0.84, 5.491, 14.813], [5.065, 10.513, 15.093], [4.485, 0.168, 21.947], [0.982, 6.856, 23.483], [6.236, 1.284, 21.664], [4.729, 9.955, 16.899], [10.47, 4.388, 16.216], [7.986, 1.601, 23.481], [1.091, 8.002, 16.987], [9.429, 1.363, 18.713], [0.79, 8.126, 19.116], [10.165, 6.527, 17.144], [0.985, 9.296, 23.419], [9.967, 6.304, 19.151], [7.986, 0.17, 21.947], [4.511, 8.226, 19.081], [2.69, 9.592, 17.337], [7.23, 1.07, 17.96], [2.736, 2.75, 23.057], [0.417, 6.34, 11.665], [7.944, 1.474, 16.23], [6.951, 0.688, 11.585], [3.129, 6.62, 14.681], [2.765, 3.034, 18.982], [9.242, 10.408, 11.867], [9.777, 3.019, 14.953], [7.799, 7.397, 15.862], [4.245, 7.628, 14.817], [3.558, 3.995, 14.972], [5.068, 4.73, 17.358], [6.621, 9.496, 17.65], [9.158, 8.962, 12.361], [1.474, 6.794, 12.595], [2.448, 6.6, 17.508], [0.337, 0.733, 15.262]]}, "run_times": ["melt and quench of 2 cells with the learned potential PET-MAD, 64 runs (160 atoms): 2,158 to 6,108 s each on 4 vCPUs (AMD EPYC, Intel Xeon).", "r²SCAN relaxation, 128 runs (160 atoms): 242 to 1,417 s each on 16 vCPUs (AMD EPYC, Intel Xeon).", "HSE06 single point, 4 runs (160 atoms): 644 to 973 s each on 16 vCPUs (AMD EPYC, Intel Xeon)."]}